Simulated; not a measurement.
{"formula": "VMnRuAl", "space_group": "F-43m", "property": "orbital make-up of the electronic states", "method": {"name": "r²SCAN, with Löwdin's projections of the states", "program": "our DFT code", "known_error": "In our tests on 61 crystals, our DFT code and VASP agreed within 0.05 eV on a centre and 1 point on a share nine times in ten, but another choice of orbitals often changes a share by 10 to 60% of itself, and typically moves a centre by 0.1 eV, or by 0.3 for an early metal's d and 0.7 for a metal's p."}, "notes": ["Our DFT code projects the states on free atoms' orbitals, made orthogonal by Löwdin's method, and our own script averages over energy, so counts and shares are approximate.", "A shell's centre is the mean energy of the middle 80% of its filled states, over all its element's atoms, and its marks are the means around their 10% and 90% points. Its count includes its share of the bonds, so a formally empty shell has one too.", "Energies are from the Fermi level, and states are counted down to −12 eV, or −17 for V 3d and Al 3p. A shell may have gaps between its marks, so its centre is a mean and needn't be a level. Weight in a distant band can pull a mark far out, and the centre too.", "Densities of states are of both spins, and are converged to about 5%, except beside narrow peaks and in dips. Those at the Fermi level are averaged over about 0.1 eV, so beside a steep edge they take in its tail.", "The rest of the states lies in shells that aren't named, such as most elements' outer s, or in no orbital, as between the atoms. Most metals' empty p shells aren't projected on, so their neighbours' counts and shares take in part of that weight.", "The remaining notes are on the crystal's structure and ground state.", "r²SCAN can give a metal moments that are too large, or that the real one lacks, and can choose the wrong order."], "structure": {"cell": {"a": 5.916}, "sites": [["V", "4a", 0, 0, 0], ["Mn", "4c", 0.25, 0.25, 0.25], ["Ru", "4d", 0.75, 0.75, 0.75], ["Al", "4b", 0.5, 0.5, 0.5]], "relaxed_in": "r²SCAN", "starting_structure": "a calculated one from the Open Quantum Materials Database"}, "values": {"filled_shells": {"V 3d": {"electrons_per_atom": 3.8, "centre_eV": -2.61, "lower_mark_eV": -4.8, "upper_mark_eV": -0.9}, "Mn 3d": {"electrons_per_atom": 5.9, "centre_eV": -2.36, "lower_mark_eV": -4.2, "upper_mark_eV": -0.6}, "Ru 4d": {"electrons_per_atom": 7.5, "centre_eV": -3.22, "lower_mark_eV": -5.1, "upper_mark_eV": -1.4}, "Al 3p": {"electrons_per_atom": 2.4, "centre_eV": -3.72, "lower_mark_eV": -6.0, "upper_mark_eV": -1.3}}, "states_at_the_fermi_level_per_eV_per_atom": 0.54, "mean_states_per_eV_per_atom_in_ranges_from_the_fermi_level": {"−1.5 to 0 eV": 0.54, "−0.3 to 0 eV": 0.41, "0 to 0.3 eV": 0.64, "0 to 1.5 eV": 1.05}, "shares_at_the_fermi_level_percent": {"Mn 3d": 56, "Ru 4d": 22, "V 3d": 13, "Al 3p": 2, "the rest": 7}, "states_at_the_fermi_level_per_eV_per_atom_of_its_element": {"V 3d": 0.28, "Mn 3d": 1.22, "Ru 4d": 0.48, "Al 3p": 0.041}}, "ground_state": {"method": "r²SCAN", "program": "our DFT code", "energy_above_hull_meV_per_atom": 86, "magnetic_order": "ferrimagnetic"}, "notes_on_the_results": {"notes": ["Within 1.5 eV of the Fermi level the density of states, per eV and atom and averaged over about 0.1 eV, is highest (1.76) at the upper end of that range. Within 1.5 eV of the Fermi level it is lowest (0.40) at −0.20 eV."]}, "run_times": {"this_property": ["Our DFT code, r²SCAN single point with density of states (4 atoms, 10×10×10 k-mesh, 19×19×19 k-mesh for the density of states, spin-polarised): 43 s on 4 vCPUs (AMD EPYC)."]}}